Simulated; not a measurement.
{"formula": "La3AlO", "space_group": "Cmcm", "property": "magnetic moments under pressure", "method": {"name": "r²SCAN+rVV10, from cells of slightly less and more volume with the shape and atoms relaxed, at 0 K", "program": "dft", "known_error": "In our tests of r²SCAN on three strongly magnetic metals, the net moment's fall with pressure was within 12% of the measured one in two of them, but three times too small in YFe₂, and in 29 crystals whose d ln m/d ln V was 1 or more, another meta-GGA found no magnetic order in half, and typically differed by a factor of two in the rest."}, "caution": "Some of these results are doubtful; see the notes after them.", "values": {"log_moment_slope_with_log_volume": 11.4, "hydrostatic_bulk_modulus_GPa": 56.4}, "structure": {"cell": {"a": 3.854, "b": 13.014, "c": 10.193}, "sites": [["La", "4c", 0, 0.0448, 0.25], ["La", "8f", 0, 0.3735, 0.0451], ["Al", "4c", 0, 0.7435, 0.25], ["O", "4a", 0, 0, 0]], "relaxed_in": "r²SCAN+rVV10", "starting_structure": "a calculated one from the Alexandria database"}, "ground_state": {"method": "r²SCAN+rVV10", "program": "dft", "energy_above_hull_meV_per_atom": 100, "magnetic_order": "ferromagnetic", "kind_of_order_is_decided_in_this_method": false}, "notes_on_the_results": {"notes": ["With 2% less and more volume (steps of 0.02 in ln V), and the shape and atoms relaxed, in the same magnetic order, the pressure changes by +1.14 and −1.11 GPa, which is a bulk modulus of 56.4 GPa. Each 1% of volume changes a by 0.34%, b by 0.45% and c by 0.21%.", "The integral of the spin density's size, which is 0.13 μB per atom, changes by −22.20% when squeezed and by +23.26% when stretched, so d ln m/d ln V is 11.36. The net moment changes by −0.103 and +0.117 μB per formula unit.", "Its elastic constants didn't settle whether the structure is mechanically stable, and these results are for it with its symmetry kept.", "The remaining notes are on the crystal's structure and ground state.", "The crystal lies 100 meV per atom above another structure of this formula, one from the Materials Project in space group Pm-3m.", "The magnetic order is undecided, since the lowest states are too close to rank with confidence. DFT often gives a metal weak moments that the real one lacks, so this one's may not be real."]}, "run_times": {"this_property": ["r²SCAN+rVV10 relaxation in a fixed cell, 8 runs (10 atoms, 432 k-points, spin-polarised): from 68 s (1 step) to 3.2 min (4 steps) on 16 vCPUs (Intel Xeon), summing to 18 min."]}}